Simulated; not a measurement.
{"formula": "CrPd14Te", "space_group": "P4/mmm", "property": "plasma frequency and Fermi velocity", "method": {"name": "r²SCAN", "program": "The DFT code and BoltzTraP2 26.3.1", "known_error": "In our tests on 28 metals, its plasma frequencies missed the measured ones by 13% in the median and were mostly too high, most of all in the magnets Fe and FeSn, at 1.7 and 2.6 times the measured."}, "notes": ["BoltzTraP2 interpolated the bands from 1404 irreducible k-points. The sums over the Fermi surface are at 300 K, without spin–orbit coupling. The plasma frequency is Drude's, unscreened. All electrons are taken to have one mean free path λ, which isn't calculated. Correlations that make electrons heavier are left out.", "These are the figures of the magnetic order that is given, and can change much with that order.", "The remaining notes are on the crystal's structure and ground state.", "r²SCAN can give a metal moments that are too large, or that the real one lacks, and can choose the wrong order."], "caution": "The crystal's structure or ground state is in some doubt; see the notes after the results.", "values": {"plasma_frequency_eV": 3.17, "rms_fermi_velocity_1e5_m_per_s": 2.28, "resistivity_times_mean_free_path_1e-16_ohm_m2": 12.6, "lowest_plasma_frequency_eV": 3.05, "highest_plasma_frequency_eV": 3.23, "resistivity_times_mean_free_path_along_best_axis_1e-16_ohm_m2": 12.3, "resistivity_times_mean_free_path_along_worst_axis_1e-16_ohm_m2": 13.2, "spin_polarisation_of_current_percent": 4}, "structure": {"cell": {"a": 5.608, "c": 7.757}, "sites": [["Cr", "1a", 0, 0, 0], ["Pd", "1b", 0, 0, 0.5], ["Pd", "1d", 0.5, 0.5, 0.5], ["Pd", "2e", 0, 0.5, 0.5], ["Pd", "2f", 0, 0.5, 0], ["Pd", "8r", 0.2475, 0.2475, 0.249], ["Te", "1c", 0.5, 0.5, 0]], "relaxed_in": "r²SCAN", "starting_structure": "a calculated one from the Alexandria database"}, "ground_state": {"method": "r²SCAN", "program": "dft", "energy_above_hull_meV_per_atom": 25, "magnetic_order": "ferromagnetic", "kind_of_order_is_decided_in_this_method": false}, "notes_on_the_results": {"notes": ["The plasma frequency is 3.23 eV in the ab plane and 3.05 along c, with a root mean square of 3.17.", "The resistivity times λ is 12.3 × 10⁻¹⁶ Ω m² in the ab plane and 13.2 along c, with a harmonic mean of 12.6.", "The mean plasma frequency is 2.29 eV for the majority spin and 2.19 eV for the minority spin, which add in squares. In these sums the two spins have 0.73 and 0.39 states per eV and atom, with root-mean-square velocities of 2.04 and 2.67 × 10⁵ m/s. With one relaxation time, the current's spin polarisation is 4%, in favour of the majority spin.", "The remaining notes are on the crystal's structure and ground state.", "The magnetic order is undecided, since the lowest states are too close to rank with confidence."]}, "run_times": {"this_property": ["r²SCAN single point with band energies, 20 runs (16 atoms, 864 k-points, spin-polarised): from 39 s (bands at 100 k-points) to 3.2 min (bands at 234 k-points) on 16 vCPUs, summing to 33 min.", "BoltzTraP2, band interpolation and Boltzmann transport, 5 runs (16 atoms): from 5 s (29 bands, 40 irreducible k-points) to 34 s (32 bands, 1,404 irreducible k-points) on 4 vCPUs (Intel Xeon), summing to 69 s.", "Together these used 8.9 vCPU-hours."]}}